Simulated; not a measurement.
{"formula": "Cs2SrU2O7", "space_group": "I4/mmm", "property": "Bader charges", "method": {"name": "r²SCAN+U (U = 1 eV on uranium), with Bader's analysis of the density", "program": "our DFT code", "known_error": "In our tests on over 100 crystals, our DFT code's and VASP's mean charges of an element differed by 0.01 e in the median, and by about 0.3 e at most, in perchlorates, where our DFT code's match a calculation with all the electrons."}, "notes": ["Sites are numbered by element in the order of the structure's list, and are given only where an element's atoms differ by 0.05 e or more.", "A Bader charge is not an oxidation state: in a salt it's usually smaller, and in an alloy it also counts how the atoms share the space.", "Our own script averages the atoms' charges, and gives any maximum of the density on a bond between two like atoms of a non-metal or metalloid to those atoms.", "The values leave out spin–orbit coupling.", "The remaining notes are on the crystal's structure and ground state.", "The ground state's moments on uranium are the spins alone, without the orbital moments that spin–orbit coupling brings. The real moments on uranium, and their order, may be quite different, or they may vanish.", "In our tests on UO₂, CeO₂ and CeF₃, the gap in r²SCAN+U was about 1 to 3 eV too narrow (against the measured gaps in Chen and Kaltsoyannis, J. Phys. Chem. C 126, 11426, 2022; Lukens et al., Chemical Science, 2023; and Itoh et al., Journal of Luminescence, 2009).", "With spin–orbit coupling a gap in r²SCAN+U is usually too narrow, so it needn't be nearer the real one than the gap without.", "r²SCAN+U can choose the wrong magnetic order, or give one to a crystal that really has none."], "structure": {"cell": {"a": 4.373, "c": 23.677}, "sites": [["Cs", "4e", 0, 0, 0.1929], ["Sr", "2a", 0, 0, 0], ["U", "4e", 0, 0, 0.4097], ["O", "2b", 0, 0, 0.5], ["O", "4e", 0, 0, 0.3255], ["O", "8g", 0, 0.5, 0.0788]], "relaxed_in": "r²SCAN+U (U = 1 eV on uranium)", "starting_structure": "a calculated one from the Alexandria database"}, "values": {"mean_charges_e": {"Cs": 0.84, "Sr": 1.67, "U": 2.79, "O": -1.28}, "charges_of_unlike_sites_e": {"O1": -1.24, "O2": -1.24, "O3": -1.3}, "mean_basin_volumes_Å3": {"Cs": 34.4, "Sr": 17.9, "U": 15.3, "O": 15.6}}, "ground_state": {"method": "r²SCAN+U", "program": "our DFT code", "energy_above_hull_meV_per_atom": 0, "magnetic_order": "antiferromagnetic"}, "run_times": {"this_property": ["Our DFT code, r²SCAN+U single point with Bader charges (24 atoms, 100 k-points, spin-polarised): 58 s on 16 vCPUs (Intel Xeon)."]}}